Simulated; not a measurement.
{"formula": "ZnMn2O8", "space_group": "P-3", "property": "spin–orbit splittings at the band edges", "method": {"name": "r²SCAN with spin–orbit coupling", "program": "dft", "known_error": "In our tests on 11 semiconductors with no atom heavier than tellurium, r²SCAN's split-off energies were typically 5% under the measured ones (in Carrier and Wei, arXiv:cond-mat/0403409), while its gaps are usually too narrow, and its spin splittings have had only one test against measurement (Sakano et al., arXiv:1205.3005)."}, "notes": ["The bands, and so the gap, were made self-consistent with spin–orbit coupling, with no atom moved.", "The crystal has an inversion, which with time reversal keeps every level twofold, so no band's spins are split.", "Coordinates of k are in the reciprocal axes of the conventional cell.", "The remaining notes are on the crystal's structure and ground state.", "The gap of an oxide of Zn, Cd, In or tetravalent Sn in r²SCAN+rVV10 is often half the real one."], "values": {"r²SCAN_gap_without_the_coupling_eV": 1.81, "r²SCAN_gap_with_the_coupling_eV": 1.8, "valence_top_at": "near k = (0.52, −0.47, 0.3)", "conduction_bottom_at": "near k = (0.33, 0.33, 0.12)", "valence_spin_splitting_meV": 0, "valence_spin_splitting_coefficient_α_eV_Å": 0, "conduction_spin_splitting_meV": 0, "conduction_spin_splitting_coefficient_α_eV_Å": 0}, "structure": {"cell": {"a": 4.976, "c": 6.825}, "sites": [["Zn", "1a", 0, 0, 0], ["Mn", "2d", "1/3", "2/3", 0.2538], ["O", "2d", "1/3", "2/3", 0.4828], ["O", "6g", 0.0425, 0.3495, 0.1747]], "relaxed_in": "r²SCAN+rVV10", "starting_structure": "a guess, made by putting other elements into another crystal's structure, and relaxing or resizing it with learned potentials"}, "ground_state": {"method": "r²SCAN+rVV10", "program": "dft", "energy_above_hull_meV_per_atom": 240, "magnetic_order": "none"}, "notes_on_the_results": {"notes": ["Without the coupling, neither edge is a threefold level that lies clear of the other bands, so no split-off energy is given."]}, "run_times": {"this_property": ["r²SCAN single point, 2 runs (11 atoms): 7 s (81 k-points) and 17 s (288 k-points) on 4 vCPUs (AMD EPYC).", "r²SCAN single point with band energies, 3 runs (11 atoms, 81 k-points): from 8 s (bands at 15 k-points) to 15 s (bands at 89 k-points) on 4 vCPUs (AMD EPYC), summing to 32 s.", "r²SCAN+SOC single point with band energies (11 atoms, 81 k-points, with a search for the band edges over many further k-points): 8 s on 16 vCPUs (AMD EPYC).", "Together these used 5.9 vCPU-minutes."]}}